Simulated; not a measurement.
{"formula": "FePd2Pt", "space_group": "P2_1/m", "property": "magnetic ground state among collinear orders", "method": {"name": "r²SCAN", "program": "dft", "known_error": "On metals of V to Ni other than oxides and halides in our tests, it told rightly whether a magnet has a net moment or is an antiferromagnet in 82 of 96, made strong magnets' net moments 14% too large on average, and gave moments to 13 of 22 that have no magnetic order. Its competing phases and elements may have used any of our builds. Put on one zero, their energies agreed within 0.13 meV per atom in nine of ten, but about one magnetic run in fifty ended in another state."}, "notes": ["The moments are spins alone, and a site's is that within a sphere whose radius is about 0.4 of its atom's shortest bond.", "A label such as Pd1 counts that element's sites, in the structure's order.", "The values with spin–orbit coupling rest on a further run, with no atom moved and the spins started along c. All the others leave it out.", "Moments that are too large can reverse the polarisation's sign, as they do in iron.", "r²SCAN puts the magnetic metals Cr, Fe and Co too low in energy beside many of their compounds, so one that has been made can seem unstable, most of all where that element is among its competing phases.", "In our tests r²SCAN made most magnetic metals' net moments too large, a few by over half. A weak moment can be several times too large, and even a large one may not be real."], "caution": "Some of these results are doubtful; see the notes after them.", "structure": {"cell": {"a": 5.454, "b": 3.871, "c": 5.51, "beta": 93.41}, "sites": [["Fe", "2e", 0.1454, 0.25, 0.3581], ["Pd", "2e", 0.1127, 0.25, 0.8602], ["Pd", "2e", 0.6229, 0.25, 0.8768], ["Pt", "2e", 0.6521, 0.25, 0.3903]], "relaxed_in": "r²SCAN", "starting_structure": "a calculated one from the Alexandria database"}, "values": {"magnetic_order": "ferromagnetic", "kind_of_order_is_decided_in_this_method": true, "net_moment_μB_per_formula_unit": 4.4, "magnetisation_T": 0.88, "site_moments_μB": {"Fe": 3.5, "Pd1": 0.34, "Pd2": 0.25, "Pt": 0.45}, "spin_polarisation_at_fermi_level_percent": -50, "with_spin_orbit": {"sizes_of_spin_moments_μB": {"Fe": 3.5, "Pd": 0.3, "Pt": 0.45}, "net_spin_moment_μB_per_formula_unit": 4.43}, "without_it_on_the_same_k_points": {"sizes_of_spin_moments_μB": {"Fe": 3.51, "Pd": 0.32, "Pt": 0.46}, "net_spin_moment_μB_per_formula_unit": 4.48}, "list_of_orders": [{"order": "parallel spins", "energy_meV_per_magnetic_atom": 0}, {"order": "spins opposed in none of the Fe–Fe pairs at 2.99 Å, half at 4.52 Å and half at 4.60 Å", "energy_meV_per_magnetic_atom": 35}, {"order": "spins opposed in none of the Fe–Fe pairs at 2.99 Å, all at 4.52 Å and none at 4.60 Å", "energy_meV_per_magnetic_atom": 36}, {"order": "spins opposed in none of the Fe–Fe pairs at 2.99 Å, none at 4.52 Å and all at 4.60 Å", "energy_meV_per_magnetic_atom": 41}, {"order": "spins opposed in all of the Fe–Fe pairs at 2.99 Å, none at 4.52 Å and none at 4.60 Å", "energy_meV_per_magnetic_atom": 58}]}, "ground_state": {"method": "r²SCAN", "program": "dft", "energy_above_hull_meV_per_atom": 6}, "notes_on_the_results": {"notes": ["By their coarse meshes of k-points, the list's energies can be several meV off.", "The polarisation is averaged over about 0.1 eV, and is negative since it favours the minority spin.", "This is the lowest state found from 15 collinear starts. The list's distances and energies, per Fe, are from rougher runs with fewer k-points, on the structure relaxed from parallel spins. With the two compared states relaxed and with the full k-points, the best other state (spins opposed in none of the pairs at 2.99 Å, all at 4.52 Å and none at 4.60 Å) lies 33 meV per Fe higher. The list leaves out further states, from +58 up."]}}